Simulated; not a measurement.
{"material": "amorphous Fe₆₀B₂₀Ni₂₀", "nominal_atomic_percent": {"B": 20.0, "Fe": 60.0, "Ni": 20.0}, "how_its_cells_were_made": "The learned potential PET-OMat-S 1.0 cooled 4 melts of about 100 atoms (starting temperature 2400 to 2700 K) at 66 to 73 K/ps, with its pressure corrected to DFT's, to 45% of their starting temperature, and then to 300 K in a few ps. VASP, in r²SCAN at one k-point, with collinear spin from a ferromagnetic start, then relaxed each glass's atoms and volume at 0 K. So fast a quench leaves more disorder than a real glass has, and the composition may really crystallise or unmix.", "cell": "Number 2 of 4. One cell's values scatter about the glass's.", "atoms_in_the_cell": {"B": 20, "Fe": 60, "Ni": 20}, "structure": {"method": "A learned potential's quench, relaxed in r²SCAN by VASP.", "cubic_cell_side_angstrom": 10.122, "positions_angstrom": {"B": [[9.45, 6.79, 7.32], [2.08, 1.67, 9.13], [7.52, 2.55, 1.71], [1.58, 1.31, 2.85], [4.49, 6.04, 7.13], [8.12, 2.82, 5.76], [5.88, 4.97, 3.57], [4.35, 4.61, 6.05], [0.85, 3.87, 0.82], [0.74, 1.08, 8.08], [7.1, 5.32, 0.73], [4.9, 2.15, 4.43], [7.44, 5.31, 4.44], [0.35, 7.0, 1.1], [2.52, 6.14, 9.34], [1.39, 7.62, 4.37], [3.06, 0.62, 6.37], [5.38, 7.51, 1.93], [7.46, 7.81, 9.49], [6.84, 10.05, 7.75]], "Fe": [[3.72, 7.46, 0.72], [2.16, 9.8, 1.7], [3.94, 4.11, 4.05], [4.27, 2.54, 6.41], [6.31, 1.61, 8.71], [5.13, 5.25, 1.67], [6.81, 9.31, 5.84], [4.61, 8.14, 6.15], [9.76, 8.84, 1.61], [9.48, 4.41, 4.4], [7.84, 7.13, 5.44], [5.63, 6.09, 5.33], [0.03, 5.21, 2.14], [2.47, 9.89, 8.19], [8.09, 8.38, 7.62], [8.14, 8.92, 3.66], [6.31, 3.58, 0.08], [5.79, 4.28, 7.65], [0.92, 0.58, 6.1], [0.35, 0.4, 10.08], [9.75, 2.65, 1.99], [6.95, 8.82, 1.47], [0.66, 9.69, 3.71], [9.7, 8.6, 5.65], [1.67, 8.17, 9.97], [4.14, 2.61, 8.87], [1.81, 3.44, 2.93], [3.71, 0.52, 10.12], [3.84, 1.4, 2.64], [7.73, 4.49, 2.51], [0.24, 9.14, 7.88], [6.2, 6.99, 7.67], [4.0, 6.65, 3.29], [6.89, 6.69, 3.03], [5.64, 8.46, 3.89], [5.65, 9.12, 9.4], [8.77, 4.18, 0.29], [2.09, 2.48, 7.26], [8.06, 9.79, 9.64], [0.52, 5.59, 9.76], [2.94, 6.38, 5.62], [2.11, 8.65, 6.03], [2.57, 5.31, 1.36], [8.15, 4.99, 6.43], [8.47, 0.61, 2.01], [9.53, 7.67, 9.43], [6.27, 3.69, 5.17], [8.76, 0.91, 7.71], [8.39, 6.79, 1.15], [0.15, 2.78, 9.14], [7.95, 5.76, 8.78], [3.75, 7.72, 8.4], [2.63, 1.8, 4.69], [2.25, 3.91, 9.44], [1.94, 2.06, 0.94], [5.74, 3.04, 2.72], [6.37, 0.67, 3.46], [6.52, 1.54, 6.19], [0.2, 2.01, 4.23], [0.32, 4.72, 7.56]], "Ni": [[4.64, 9.4, 1.89], [1.75, 5.64, 3.74], [1.74, 7.55, 2.35], [1.67, 4.0, 5.46], [4.03, 3.23, 1.07], [2.91, 4.85, 7.45], [3.12, 8.83, 3.9], [7.96, 2.4, 3.75], [0.38, 6.28, 5.68], [4.37, 5.3, 9.38], [7.99, 3.25, 8.03], [9.7, 7.13, 3.49], [4.76, 0.17, 7.49], [8.26, 1.9, 10.11], [8.68, 0.68, 5.22], [4.57, 0.29, 5.06], [6.04, 1.12, 1.0], [9.89, 2.71, 6.51], [1.41, 6.96, 7.8], [6.02, 6.81, 0.11]]}}, "density": {"method": "The volume that VASP's r²SCAN gave after the learned potential's quench.", "known_error": "Against 31 measured amorphous metals it was 3% high on average, and its root-mean-square error in a change was 9%.", "g_per_cm3": 7.59}}